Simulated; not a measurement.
{"formula": "Mg10Ag3Ga3", "space_group": "P-62m", "property": "Bader charges", "method": {"name": "r²SCAN, with Bader's analysis of the density", "program": "our DFT code", "known_error": "In our tests on over 100 crystals, our DFT code's and VASP's mean charges of an element differed by 0.01 e in the median, and by about 0.3 e at most, in perchlorates, where our DFT code's match a calculation with all the electrons."}, "notes": ["Sites are numbered by element in the order of the structure's list, and are given only where an element's atoms differ by 0.05 e or more.", "A Bader charge is not an oxidation state: in a salt it's usually smaller, and in an alloy it also counts how the atoms share the space.", "Our own script averages the atoms' charges, and gives any maximum of the density on a bond between two like atoms of a non-metal or metalloid to those atoms.", "Electrons between the atoms, as in an electride, count as an atom's unless the density has a maximum there."], "structure": {"cell": {"a": 8.046, "c": 5.653}, "sites": [["Mg", "3f", 0.2439, 0, 0], ["Mg", "3g", 0.742, 0, 0.5], ["Mg", "4h", "1/3", "2/3", 0.253], ["Ag", "3f", 0.6019, 0, 0], ["Ga", "3g", 0.3907, 0, 0.5]], "relaxed_in": "r²SCAN", "starting_structure": "a calculated one from the Alexandria database"}, "values": {"mean_charges_e": {"Mg": 1.47, "Ag": -2.46, "Ga": -2.44}, "charges_of_unlike_sites_e": {"Mg1": 1.42, "Mg2": 1.47, "Mg3": 1.51}, "mean_basin_volumes_Å3": {"Mg": 7.8, "Ag": 40.2, "Ga": 39.5}}, "ground_state": {"method": "r²SCAN", "program": "our DFT code", "energy_above_hull_meV_per_atom": 22, "magnetic_order": "none"}, "run_times": {"this_property": ["Our DFT code, r²SCAN single point with Bader charges (16 atoms, 324 k-points): 68 s on 4 vCPUs (AMD EPYC)."]}}